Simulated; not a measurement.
{"series": "Decomposition of AlCl2(L) in the gas", "what_changes": "the ligand L", "about": "These values are gathered from the members' own records, and the series may have further members that aren't given here. A pair of members is compared in the methods that have both. The methods disagree on it if two put it in opposite orders, each by more than any stated margin, and it's otherwise too close to tell if one is within that margin. Signs are counted likewise. A percentage is null where the mean size is within the margin. Agreement between methods doesn't show that they're right.", "quantities": [{"quantity": "log10 of the forward rate per second of the first step of decomposition, or of a ceiling on it, at 300 °C", "methods_and_checks": ["Single points in Gaussian bases in the DFT code, on PBE0-D3(BJ) structures, for the single steps that a search with the learned potential OrbMol-v2 found likeliest. Saddles have transition-state theory's rates, and bonds that break without one a ceiling, from rejoining at every collision. The rates are for 10 Pa of the vapour in 100 Pa of N2, and are forward ones alone, so less is lost where the products rejoin. Surfaces, chains and routes of several steps aren't counted, and can be far faster. Against 5 measured rates of silanes' and aluminium alkyls' eliminations at high pressure, the rates were off by a mean factor of 18.1 in ωB97M-V, 19.8 in PBE0-D3(BJ) and 86.0 in r²SCAN-D4. As free-energy barriers, in ωB97M-V, 8 differences between them of over 0.2 eV (0.68 on average) were 29% off, and 100% had the right sign. So ωB97M-V missed our pass mark (tenfold, with differences under 50% off and 85% right in sign). No transition metal's rate was checked, nor the slowing at low pressure."], "members": [{"member": "Al(C2H5)Cl2", "note": "In ωB97M-V at 300 °C the fastest is Al(C2H5)Cl2 → AlHCl2 + C2H4, which has the rate of its saddle. It's for single molecules, with no oligomer counted.", "ωB97M-V": -1.9, "PBE0-D3(BJ)": -1.3, "r²SCAN-D4": -0.4, "ωB97M(2)": -2.4, "CCSD(T)": -2.2}, {"member": "Al(CH2CHCH2)Cl2", "note": "In ωB97M-V at 300 °C the fastest is Al(CH2CHCH2)Cl2 → AlHCl2 + CH2CCH2, which has only a ceiling. It's for single molecules, with no oligomer counted. Its own record has doubts.", "ωB97M-V": -4.8, "PBE0-D3(BJ)": -4.4, "r²SCAN-D4": -3.4, "ωB97M(2)": -5.3, "CCSD(T)": -5.2}, {"member": "Al(CH3)Cl2", "note": "In ωB97M-V at 300 °C the fastest is Al(CH3)Cl2 → AlCl2 + CH3, which has only a ceiling. It's for single molecules, with no oligomer counted. Its own record has doubts.", "ωB97M-V": -15.2, "PBE0-D3(BJ)": -13.3, "r²SCAN-D4": -12.2, "ωB97M(2)": -14.8, "CCSD(T)": -14.3}, {"member": "Al(CH3CH(CH2)CH3)Cl2", "note": "In ωB97M-V at 300 °C the fastest is Al(CH3CH(CH2)CH3)Cl2 → AlHCl2 + CH3C(CH2)CH3, which has the rate of its saddle. It's for single molecules, with no oligomer counted.", "ωB97M-V": 1.2, "PBE0-D3(BJ)": 1.8, "r²SCAN-D4": 2.9, "ωB97M(2)": 0.8, "CCSD(T)": 0.7}, {"member": "Al(CH3CH(CH3)O)Cl2", "note": "In ωB97M-V at 300 °C the fastest is Al(CH3CH(CH3)O)Cl2 → AlHCl2 + CH3C(CH3)O, which has the rate of its saddle. It's for single molecules, with no oligomer counted.", "ωB97M-V": 2.0, "PBE0-D3(BJ)": 2.1, "r²SCAN-D4": 2.5, "ωB97M(2)": 1.7, "CCSD(T)": 1.3}, {"member": "Al(CH3O)Cl2", "note": "In ωB97M-V at 300 °C the fastest is Al(CH3O)Cl2 → AlHCl2 + HCHO, which has the rate of its saddle. It's for single molecules, with no oligomer counted.", "ωB97M-V": -3.8, "PBE0-D3(BJ)": -3.8, "r²SCAN-D4": -3.7, "ωB97M(2)": -3.9, "CCSD(T)": -4.2}, {"member": "Al(EtCp)Cl2", "note": "In ωB97M-V at 300 °C the fastest is Al(EtCp)Cl2 → AlHCl2 + cyclo[C(CHCH3)CHCHCHCH], which has only a ceiling. It's for single molecules, with no oligomer counted.", "ωB97M-V": -5.4, "PBE0-D3(BJ)": -4.1, "r²SCAN-D4": -2.5, "ωB97M(2)": -4.9, "CCSD(T)": -4.5}, {"member": "Al(Me-amd)Cl2", "note": "In ωB97M-V at 300 °C the fastest is Al(Me-amd)Cl2 → Al(CH3)Cl2 + CH3NCNCH3, which has only a ceiling. It's for single molecules, with no oligomer counted. Its own record has doubts.", "ωB97M-V": -9.7, "PBE0-D3(BJ)": -9.0, "r²SCAN-D4": -7.6, "ωB97M(2)": -9.8, "CCSD(T)": -9.7}, {"member": "Al(MeCp)Cl2", "note": "In ωB97M-V at 300 °C the fastest is Al(MeCp)Cl2 → AlHCl2 + cyclo[C(CH2)CHCHCHCH], which has only a ceiling. It's for single molecules, with no oligomer counted.", "ωB97M-V": -7.4, "PBE0-D3(BJ)": -6.3, "r²SCAN-D4": -4.7, "ωB97M(2)": -7.0, "CCSD(T)": -6.3}, {"member": "Al(N(CH3)2)Cl2", "note": "In ωB97M-V at 300 °C the fastest is Al(N(CH3)2)Cl2 → AlHCl2 + CH3NCH2, which has the rate of its saddle. It's for single molecules, with no oligomer counted.", "ωB97M-V": -1.8, "PBE0-D3(BJ)": -1.2, "r²SCAN-D4": -0.3, "ωB97M(2)": -2.1, "CCSD(T)": -2.0}, {"member": "Al(acac)Cl2", "note": "In ωB97M-V at 300 °C the fastest is Al(acac)Cl2 → Al(CH3)Cl2 + CH3C(O)CHCO, which has only a ceiling. It's for single molecules, with no oligomer counted. Its own record has doubts.", "ωB97M-V": -12.3, "PBE0-D3(BJ)": -11.8, "r²SCAN-D4": -11.3, "ωB97M(2)": -12.3, "CCSD(T)": -12.7}, {"member": "Al(dmap)Cl2", "note": "In ωB97M-V at 300 °C the fastest is Al(dmap)Cl2 → AlHCl2 + CH3N(CH3)CH2C(CH3)O, which has the rate of its saddle. It's for single molecules, with no oligomer counted.", "ωB97M-V": -8.9, "PBE0-D3(BJ)": -8.4, "r²SCAN-D4": -6.1, "ωB97M(2)": -9.5, "CCSD(T)": -10.0}, {"member": "Al(hfac)Cl2", "note": "In ωB97M-V at 300 °C the fastest is Al(hfac)Cl2 → Al(CF3C(O)CHCO)Cl2 + CF3, which has only a ceiling. It's for single molecules, with no oligomer counted. Its own record has doubts.", "ωB97M-V": -16.0, "PBE0-D3(BJ)": -14.0, "r²SCAN-D4": -12.9, "ωB97M(2)": -15.9, "CCSD(T)": -15.6}, {"member": "Al(iPr-amd)Cl2", "note": "In ωB97M-V at 300 °C the fastest is Al(iPr-amd)Cl2 → AlHCl2 + CH3CH(CH3)NC(CH3)NC(CH3)CH3, which has only a ceiling. It's for single molecules, with no oligomer counted.", "ωB97M-V": -7.8, "PBE0-D3(BJ)": -8.2, "r²SCAN-D4": -6.1, "ωB97M(2)": -7.8, "CCSD(T)": -7.5}, {"member": "AlBrCl2", "note": "In ωB97M-V at 300 °C the fastest is AlBrCl2 → AlCl2 + Br, which has only a ceiling. It's for single molecules, with no oligomer counted.", "ωB97M-V": -23.6, "PBE0-D3(BJ)": -22.9, "r²SCAN-D4": -23.2, "ωB97M(2)": -23.8, "CCSD(T)": -24.0}, {"member": "AlCl2F", "note": "In ωB97M-V at 300 °C the fastest is AlCl2F → AlClF + Cl, which has only a ceiling. It's for single molecules, with no oligomer counted.", "ωB97M-V": -30.7, "PBE0-D3(BJ)": -29.0, "r²SCAN-D4": -29.5, "ωB97M(2)": -29.8, "CCSD(T)": -30.0}, {"member": "AlCpCl2", "note": "In ωB97M-V at 300 °C the fastest is AlCpCl2 → AlCl2 + Cp, which has only a ceiling. It's for single molecules, with no oligomer counted.", "ωB97M-V": -12.4, "PBE0-D3(BJ)": -10.9, "r²SCAN-D4": -9.9, "ωB97M(2)": -11.9, "CCSD(T)": -11.2}, {"member": "AlHCl2", "note": "In ωB97M-V at 300 °C the fastest is AlHCl2 → AlCl + HCl, which has the rate of its saddle. It's for single molecules, with no oligomer counted.", "ωB97M-V": -14.2, "PBE0-D3(BJ)": -12.7, "r²SCAN-D4": -12.8, "ωB97M(2)": -14.8, "CCSD(T)": -14.5}], "agreement": {"margin": 0.5, "all methods": {"on_each_member's_sign": {"agree": 16, "disagree": 0, "too_close_to_tell": 2}, "on_each_pair's_order": {"agree": 142, "disagree": 3, "too_close_to_tell": 8}}, "PBE0-D3(BJ) against ωB97M-V": {"on_each_member's_sign": {"agree": 18, "disagree": 0}, "on_each_pair's_order": {"agree": 146, "disagree": 0, "too_close_to_tell": 7}, "mean_difference": 0.85, "mean_absolute_difference_as_percent_of_the_mean_size": 9.0, "mean_absolute_difference_in_changes_between_members_as_percent_of_their_mean_size": 8.3}, "r²SCAN-D4 against ωB97M-V": {"on_each_member's_sign": {"agree": 16, "disagree": 0, "too_close_to_tell": 2}, "on_each_pair's_order": {"agree": 143, "disagree": 3, "too_close_to_tell": 7}, "mean_difference": 1.75, "mean_absolute_difference_as_percent_of_the_mean_size": 17.6, "mean_absolute_difference_in_changes_between_members_as_percent_of_their_mean_size": 11.5}, "ωB97M(2) against ωB97M-V": {"on_each_member's_sign": {"agree": 18, "disagree": 0}, "on_each_pair's_order": {"agree": 147, "disagree": 0, "too_close_to_tell": 6}, "mean_difference": -0.0444, "mean_absolute_difference_as_percent_of_the_mean_size": 3.6, "mean_absolute_difference_in_changes_between_members_as_percent_of_their_mean_size": 5.3}, "CCSD(T) against ωB97M-V": {"on_each_member's_sign": {"agree": 18, "disagree": 0}, "on_each_pair's_order": {"agree": 146, "disagree": 1, "too_close_to_tell": 6}, "mean_difference": 0.0444, "mean_absolute_difference_as_percent_of_the_mean_size": 5.7, "mean_absolute_difference_in_changes_between_members_as_percent_of_their_mean_size": 8.2}}}]}